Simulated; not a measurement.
{"formula": "Cs3NaNp2Se6", "space_group": "C2/m", "property": "band gap", "method": {"name": "HSE06, without phonons or spin–orbit coupling", "program": "dft", "known_error": "We have no test on such magnets, and in our tests on four magnetic dioxides of actinides HSE06 missed the measured gap by 0.3 eV on average."}, "notes": ["Whether the gap is direct is judged in the zone of the magnetic cell, which is twice as large as the crystal's primitive cell and folds its bands.", "Spin–orbit coupling, which is left out, splits a partly filled f shell, and may change this gap markedly.", "The remaining notes are on the crystal's structure and ground state.", "A partly filled 5f shell has several states in r²SCAN, and a calculation can end in one that is up to 0.1 eV per atom above the lowest, with another gap and another ranking of the magnetic orders.", "The ground state's moments on neptunium are the spins alone, without the orbital moments that spin–orbit coupling brings. The real moments on neptunium, and their order, may be quite different, or they may vanish.", "r²SCAN puts the filled 5f levels of neptunium too high and the empty ones too low, so the real gap may be much wider than r²SCAN's.", "r²SCAN+rVV10 can choose the wrong magnetic order, or give one to a crystal that really has none."], "caution": "The crystal's structure or ground state is in some doubt; see the notes after the results.", "values": {"band_gap_eV": 2.31, "gap_type": "indirect, but nearly direct", "least_direct_gap_eV": 2.33, "band_gap_with_spin_orbit_eV": null}, "structure": {"cell": {"a": 7.426, "b": 12.865, "c": 8.618, "beta": 106.46}, "sites": [["Cs", "2a", 0, 0, 0], ["Cs", "4g", 0, 0.3451, 0], ["Na", "2d", 0, 0.5, 0.5], ["Np", "4h", 0, 0.1675, 0.5], ["Se", "4i", 0.205, 0, 0.6823], ["Se", "8j", 0.2425, 0.3204, 0.6899]], "relaxed_in": "r²SCAN+rVV10", "starting_structure": "a calculated one from the Alexandria database"}, "ground_state": {"method": "r²SCAN+rVV10", "program": "dft", "energy_above_hull_meV_per_atom": 0, "band_gap_eV": 1.17, "band_gap_with_spin_orbit_eV": 1.02, "magnetic_order": "antiferromagnetic"}, "notes_on_the_results": {"notes": ["HSE06 with spin–orbit coupling isn't set up here for magnets. The change that the coupling makes in r²SCAN+rVV10 would leave a gap of 2.15 eV, but what it does to this partly filled shell there needn't hold in HSE06.", "The remaining notes are on the crystal's structure and ground state.", "The ground state's band edges weren't searched for again with spin–orbit coupling, so its gap with that may be too wide."]}, "run_times": {"this_property": ["HSE06 single point with band energies, 2 runs (24 atoms, 12 k-points, bands at 7 k-points, spin-polarised): 24 to 67 min each on 32 vCPUs (Intel Xeon).", "PBEsol+U single point, 2 runs (24 atoms, 4 k-points, spin-polarised): 36 s to 7.9 min each on 4 vCPUs (Intel Xeon).", "PBEsol+U search for the lowest filling of the orbitals (24 atoms, 4 k-points, spin-polarised, light settings): 16 min on 4 vCPUs (Intel Xeon).", "Together these used 50 vCPU-hours."]}}